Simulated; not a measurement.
{"formula": "Au8Zn2Al3", "space_group": "Cmmm", "property": "Mössbauer parameters", "of": {"nucleus": "197Au"}, "method": {"name": "r²SCAN", "program": "dft", "known_error": "Those of linear gold(I) were 11 to 38% too small, and those of square-planar gold(III) up to 1.9 mm/s off, most of all where the measured one is near zero."}, "notes": ["Spin–orbit coupling is left out, which can move the gradients at and beside Au. In our tests it moved some heavy elements' by next to nothing, and Bi's in Bi₂Se₃ by over half.", "Where the asymmetry is near 1, the signs and Vzz's axis say little.", "The line was fitted to shifts from −1.47 to +2.45 mm/s, so one outside that range may be further off."], "values": {"sites": {"Au1": {"isomer_shift_mm_per_s": null, "quadrupole_splitting_mm_per_s": -1.02, "Vzz_1e21_V_per_m2": -8.5, "asymmetry": 0.93, "Vzz_axis": "along c"}, "Au2": {"isomer_shift_mm_per_s": null, "quadrupole_splitting_mm_per_s": 1.35, "Vzz_1e21_V_per_m2": 12.3, "asymmetry": 0.48, "Vzz_axis": "along a"}, "Au3": {"isomer_shift_mm_per_s": null, "quadrupole_splitting_mm_per_s": 1.08, "Vzz_1e21_V_per_m2": 10.2, "asymmetry": 0.05, "Vzz_axis": "at 89° to its shortest bond (to Al)"}}}, "structure": {"cell": {"a": 7.872, "b": 13.048, "c": 4.442}, "sites": [["Au", "4i", 0, 0.1574, 0], ["Au", "4i", 0, 0.3837, 0], ["Au", "8q", 0.2216, 0.1133, 0.5], ["Zn", "4j", 0, 0.2686, 0.5], ["Al", "2c", 0.5, 0, 0.5], ["Al", "4g", 0.2084, 0, 0]], "relaxed_in": "r²SCAN", "starting_structure": "a calculated one from the Alexandria database"}, "ground_state": {"method": "r²SCAN", "program": "dft", "energy_above_hull_meV_per_atom": 52, "magnetic_order": "none"}, "notes_on_the_results": {"notes": ["The parameters are for atoms at rest. Velocities are for the γ ray of 77.3 keV. The splitting has the sign of eQVzz, for the ground level's tabulated quadrupole moment Q of +547 mb (Stone, IAEA, INDC(NDS)-0833, 2021). A site's number counts its element's sites in the structure's order.", "At Au1 the isomer shift comes out as +2.71 mm/s.", "At Au2 the isomer shift comes out as +3.06 mm/s.", "At Au3 the isomer shift comes out as +2.82 mm/s.", "By Löwdin's projections in the DFT code, Au1's d orbitals hold 9.70 electrons, and dxy + dx²−y² − (dxz + dyz)/2 − dz² is 0.00, with z along the axis of Vzz; Au2's d orbitals hold 9.68 electrons, and dxy + dx²−y² − (dxz + dyz)/2 − dz² is −0.02, with z along the axis of Vzz; Au3's d orbitals hold 9.70 electrons, and dxy + dx²−y² − (dxz + dyz)/2 − dz² is −0.05, with z along the axis of Vzz. These counts move charge from anions to cations, so they compare only between sites with like neighbours, and to about 0.03 electron. A positive imbalance makes Vzz more positive, but uneven p orbitals, which aren't counted, often outweigh it.", "The isomer shift is against a source in Pt, from the density at the nucleus by a straight line that is fitted to the measured shifts of 12 sites. It misses those by nearly a fifth of their range, so the shift isn't given as a value."]}, "run_times": {"this_property": ["r²SCAN single point with electric field gradients (13 atoms, 840 k-points): 96 s on 4 vCPUs (Intel Xeon).", "r²SCAN single point with electric field gradients on a coarser k-mesh as a check (13 atoms, 384 k-points): 58 s on 4 vCPUs (Intel Xeon).", "r²SCAN single point (13 atoms, 384 k-points): 11 s on 16 vCPUs (AMD EPYC).", "Together these used 13 vCPU-minutes."]}}